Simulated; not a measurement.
{"formula": "Ba3B6O11F2", "space_group": "P2_1", "property": "spin–orbit splittings at the band edges", "method": {"name": "r²SCAN with spin–orbit coupling", "program": "dft", "known_error": "In our tests on 11 semiconductors with no atom heavier than tellurium, r²SCAN's split-off energies were typically 5% under the measured ones (in Carrier and Wei, arXiv:cond-mat/0403409), while its gaps are usually too narrow, and its spin splittings have had only one test against measurement (Sakano et al., arXiv:1205.3005)."}, "notes": ["The bands, and so the gap, were made self-consistent with spin–orbit coupling, with no atom moved.", "The remaining notes are on the crystal's structure and ground state.", "The gap in r²SCAN is typically 20 to 30% too narrow, by our tests."], "values": {"r²SCAN_gap_without_the_coupling_eV": 5.94, "r²SCAN_gap_with_the_coupling_eV": 5.94, "valence_top_at": "Γ", "conduction_bottom_at": "Γ", "valence_spin_splitting_meV": 0, "valence_spin_splitting_coefficient_α_eV_Å": "under 0.05", "conduction_spin_splitting_meV": 0, "conduction_spin_splitting_coefficient_α_eV_Å": "under 0.05"}, "structure": {"cell": {"a": 6.571, "b": 8.521, "c": 9.696, "beta": 101.27}, "sites": [["Ba", "2a", 0.0054, 0, 0.2398], ["Ba", "2a", 0.4363, 0.1537, 0.9649], ["Ba", "2a", 0.4383, 0.6465, 0.4578], ["B", "2a", 0.0052, 0.3202, 0.4524], ["B", "2a", 0.0791, 0.6274, 0.1358], ["B", "2a", 0.0821, 0.8528, 0.9338], ["B", "2a", 0.0916, 0.0959, 0.6349], ["B", "2a", 0.289, 0.3818, 0.2026], ["B", "2a", 0.3091, 0.8596, 0.7335], ["O", "2a", 0.0067, 0.6761, 0.2648], ["O", "2a", 0.0538, 0.4765, 0.4483], ["O", "2a", 0.0578, 0.022, 0.9584], ["O", "2a", 0.1164, 0.2917, 0.1582], ["O", "2a", 0.1214, 0.773, 0.0692], ["O", "2a", 0.1415, 0.2207, 0.535], ["O", "2a", 0.1765, 0.7612, 0.6237], ["O", "2a", 0.2618, 0.8214, 0.8687], ["O", "2a", 0.2841, 0.5414, 0.1864], ["O", "2a", 0.2876, 0.0241, 0.6958], ["O", "2a", 0.4704, 0.307, 0.2637], ["F", "2a", 0.3583, 0.4359, 0.8874], ["F", "2a", 0.3675, 0.933, 0.3863]], "relaxed_in": "r²SCAN", "starting_structure": "a measured one from the Crystallography Open Database"}, "ground_state": {"method": "r²SCAN", "program": "dft", "energy_above_hull_meV_per_atom": 0, "magnetic_order": "none"}, "notes_on_the_results": {"notes": ["Without the coupling, neither edge is a threefold level that lies clear of the other bands, so no split-off energy is given.", "Spins at the valence edge: the band's two branches lie within 1 meV of each other. Near Γ they have no splitting that is linear in k, or one with a coefficient under 0.05 eV Å.", "Spins at the conduction edge: the band's two branches lie within 1 meV of each other. Near Γ they have no splitting that is linear in k, or one with a coefficient under 0.05 eV Å."]}, "run_times": {"this_property": ["r²SCAN+SOC single point with band energies (44 atoms, 24 k-points, with a search for the band edges over many further k-points): 3.3 min on 16 vCPUs (Intel Xeon)."]}}